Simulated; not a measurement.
{"title": "an adsorbed MoO₂F taking F from the terrace, and leaving as MoO₂F₂, on Mo(110) with 9 F on the cell's terrace", "sort": "a metal adatom's uptake of a ligand, and its desorption", "process": "chemical etching, by neutral molecules or atoms in a vacuum, with no ions, light or solvent", "equation": "*MoO₂F + *F → MoO₂F₂(g)", "notation": "A star marks an atom or group that is bound to the metal, and (g) one molecule in the gas. The adatom is written with every ligand that touches it, whether or not that also touches the terrace.", "surface": "Mo(110), with one Mo adatom as *MoO₂F, and 9 further F on the terrace in each cell (8.0 per nm²). A learned potential relaxed 240 arrangements, and DFT 3 of the lowest that have just those ligands on the adatom, a further F near it and a whole terrace. The lowest that kept those ligands and the terrace in DFT is used, and another form may be lower.", "series": [{"series": "A metal's adatom takes a ligand from the terrace and desorbs (the element that it takes: F; the atoms of that element that it already has: 1; its other ligands, which are O atoms: 2; the atoms of that element on the cell's terrace: 9)", "what_changes": "the metal and its face", "here": "Mo on Mo(110)"}, {"series": "A metal's adatom takes a ligand from the terrace and desorbs (the metal and its face: Mo on Mo(110); the element that it takes: F; its other ligands, which are O atoms: 2; the atoms of that element on the cell's terrace: 9)", "what_changes": "the atoms of that element that it already has", "here": 1}, {"series": "A metal's adatom takes a ligand from the terrace and desorbs (the metal and its face: Mo on Mo(110); the element that it takes: F; the atoms of that element that it already has: 1; the atoms of that element on the cell's terrace: 9)", "what_changes": "its other ligands, which are O atoms", "here": 2}, {"series": "A metal's adatom takes a ligand from the terrace and desorbs (the metal and its face: Mo on Mo(110); the element that it takes: F; the atoms of that element that it already has: 1; its other ligands, which are O atoms: 2)", "what_changes": "the atoms of that element on the cell's terrace", "here": 9}], "method": {"slab": "The slab was cut from the bulk crystal, with 4 atomic layers. The lowest 2 are held at the bulk's places. For this record DFT relaxed all but the 32 held atoms of the slab's 77 (Mo₆₅O₂F₁₀), in a periodic cell of 10.89 by 10.89 Å at 109° (1.12 nm²) that is 22.5 Å high.", "dft": "Plane-wave PAW DFT, with a cutoff of 570 eV (around which the plane waves fade out), a 3×3 mesh of k-points centred on Γ, Gaussian smearing of 0.2 eV and a dipole correction. Each gas is one molecule in a box, at the same cutoff. Structures were converged on r²SCAN+rVV10's own forces, to 0.03 eV/Å unless a doubt says otherwise, by our optimiser, in which a learned potential only chooses the next point. Each energy is then a single point with a search for lower electronic states, magnetic ones included. The values in rev-vdW-DF2 and RPBE are such single points on r²SCAN+rVV10's structures, and not those methods' own minima or saddles. RPBE has no dispersion term, so can put a state that dispersion binds, as it does a large adsorbed molecule, far too high.", "search": "Paths were searched with the potential PET-MAD (PET-MAD-S 1.6, learned from r²SCAN without spin), with D3(BJ) added. From 4 choices of reacting atoms it relaxed 380 poses with the bonds half made, tried to climb from 8 of them to saddles, and drove the bonds from 40 other starts, and found 48 paths, repeats included. The choices were of these sorts: with F pulled along the terrace; with F pulled off the terrace. 9 of the lowest paths were then tried in DFT. The record gives the lowest, preferring those without side reactions. Each saddle has a negative curvature in DFT, and was followed down on both sides. A lower path, or another reaction altogether, may exist. Beside those counts, a second search from 48 new starts, with another learned potential, offered DFT four further paths.", "zero_point_terms": "They are harmonic, from the vibrations of 8 atoms at and around the reacting bonds, with all the others held.", "warnings": "The optimiser's points go through the program's interface for dynamics, which can warn of a trajectory's energy whenever the search jumps to an unrelated structure. A real change of electronic state at a given structure shows against its single point, and is then listed as a doubt."}, "known_errors": ["This sort of step hasn't been checked against measurements. In a related check of 14 measured bonds of H, O, Cl and I atoms to metals, r²SCAN+rVV10 overbound by a mean 12% (28% in the four with a halogen), where RPBE erred by 5%.", "In 25 such steps whose site and path were searched again, from other seeds and harder, the barrier moved by a mean 0.09 eV (16%). It fell by 0.1 to 0.2 eV in four, and rose by 0.1 to 0.5 eV in six. ", "Energies are electronic ones, extrapolated to no smearing, with no zero-point, thermal or entropy terms and no spin–orbit coupling. They hold for this slab and coverage, and the slab's size wasn't varied for this case.", "The adatom stands for one that a step edge, an ion or earlier etching has supplied, and the cost of making it isn't included. Real metals often etch through a thicker reacted layer, or as dimers and trimers, which weren't calculated."], "doubts": ["Some of these results are doubtful; see the notes after them."], "reacting_bonds": {"mechanism_searched": "The adatom binds one more F, which may also stay bound to the terrace. The path ends at the adsorbed MoO₂F₂, if that has a minimum, and the desorption is then given only as an energy.", "bonds_to_form": ["Mo65–F70"], "bonds_free_to_break_or_stay": ["Mo50–F70", "Mo61–F70", "Mo62–F70"]}, "outcome": "One saddle was found on the path. The path's end lies 0.06 eV above the saddle, so the whole step needs more than its barrier. The step's largest rise is from intermediate 1 to the products apart. At the path's end the new ligand is on 2 terrace atoms.", "values": [{"quantity": "barrier, for a part of the step", "definition": "The energy of the saddle less that of intermediate 1.", "eV": {"r²SCAN+rVV10": 0.63, "rev-vdW-DF2": 0.5, "RPBE": 0.39}, "agreement": "The slab's 2 methods with dispersion span 0.13 eV, or 21% of r²SCAN+rVV10's value.", "zero_point_term_to_add_eV": {"r²SCAN+rVV10": -0.02}}, {"quantity": "largest rise", "definition": "Each method's own largest rise from one state to a later one, between the reactants and the products, among the states that it calculated. In r²SCAN+rVV10 it's from intermediate 1 to the products apart.", "eV": {"r²SCAN+rVV10": 4.29, "rev-vdW-DF2": 3.43, "RPBE": 1.45}, "agreement": "The slab's 2 methods with dispersion span 0.86 eV, or 20% of r²SCAN+rVV10's value.", "zero_point_term_to_add_eV": {"r²SCAN+rVV10": 0.01}}, {"quantity": "reaction energy", "definition": "The energy of the products apart less that of the surface before the step. It's negative where the step releases energy. The surface after is the lowest of 3 relaxed forms.", "eV": {"r²SCAN+rVV10": 4.24, "rev-vdW-DF2": 3.37, "RPBE": 1.37}, "agreement": "The slab's 2 methods with dispersion agree on the sign, and span 0.87 eV, or 21% of r²SCAN+rVV10's value. RPBE, without dispersion, has the same sign as r²SCAN+rVV10.", "zero_point_term_to_add_eV": {"r²SCAN+rVV10": 0.02}}, {"quantity": "reaction energy before anything leaves", "definition": "The energy of the path's end less that of the surface before the step. The path's end may not be the adsorbed product's lowest form.", "eV": {"r²SCAN+rVV10": 0.62, "rev-vdW-DF2": 0.53, "RPBE": 0.5}, "agreement": "The slab's 2 methods with dispersion agree on the sign, and span 0.09 eV, or 15% of r²SCAN+rVV10's value. RPBE, without dispersion, has the same sign as r²SCAN+rVV10.", "zero_point_term_to_add_eV": {"r²SCAN+rVV10": -0.01}}, {"quantity": "desorption energy of what leaves", "definition": "The energy of the products apart less that of the path's end. It includes the surface's relaxation afterwards, and no barrier to it was searched for. The path's end may not be the adsorbed product's lowest form.", "eV": {"r²SCAN+rVV10": 3.61, "rev-vdW-DF2": 2.85, "RPBE": 0.87}, "agreement": "The slab's 2 methods with dispersion agree on the sign, and span 0.76 eV, or 21% of r²SCAN+rVV10's value. RPBE, without dispersion, has the same sign as r²SCAN+rVV10.", "zero_point_term_to_add_eV": {"r²SCAN+rVV10": 0.03}}, {"quantity": "reaction energy to the lowest adsorbed product found", "definition": "The energy of the lowest adsorbed product of a separate search, to which no path was calculated, less that of the surface before the step. In it the adatom is on 3 terrace atoms, and has F at 1.87 Å (clear of the terrace), O at 1.94 Å (on 2 terrace atoms), F at 2.05 Å (on 1 terrace atom) and O at 2.10 Å (on 3 terrace atoms).", "eV": {"r²SCAN+rVV10": 0.28, "rev-vdW-DF2": 0.17, "RPBE": 0.1}, "agreement": "The slab's 2 methods with dispersion agree on the sign, and span 0.11 eV, or 39% of r²SCAN+rVV10's value. RPBE, without dispersion, has the same sign as r²SCAN+rVV10."}, {"quantity": "desorption energy from the lowest adsorbed product found", "definition": "The energy of the products apart less that of this adsorbed product. No barrier to it was searched for.", "eV": {"r²SCAN+rVV10": 3.95, "rev-vdW-DF2": 3.2, "RPBE": 1.27}, "agreement": "The slab's 2 methods with dispersion agree on the sign, and span 0.75 eV, or 19% of r²SCAN+rVV10's value. RPBE, without dispersion, has the same sign as r²SCAN+rVV10."}], "notes": ["Where two minima follow each other on the path, the saddle between them wasn't located. They can differ in conformation or in bonding.", "In the surface after the step the other adsorbed F atoms are in the lowest arrangement that was relaxed for this record, so the energies to the gas include their rearranging.", "No rate is given, since the barrier or the vibrations that were calculated don't support one."], "states": {"about": "All of these are r²SCAN+rVV10's, unless a key names another method. An atom's number is its place in the cell, and a bonded neighbour is any atom within about 1.3 times the sum of the covalent radii, which at a saddle can be a mere contact. Energies count from the surface before the step, with any arriving gas far away. An imaginary wavenumber is from DFT's curvature along a direction that the optimiser's model gave, so its size is a lower limit. Where a molecule has no bound empty level, its LUMO is a state of its box. A d band's centre is taken from 10 eV below the Fermi level to 5 eV above. The dipole is the whole cell's, and is positive where its positive end is on top.", "in_order": [{"state": "the surface before the step", "is": "a minimum", "energy_eV": 0.0, "lengths_Å": {"Mo65–F70": 3.43, "Mo50–F70": 2.25, "Mo61–F70": 2.32, "Mo62–F70": 2.09}, "bonded_neighbours_Å": {"Mo50": "F70 2.25, F69 2.25, 11 Mo at 2.65 to 3.26", "Mo61": "F70 2.32, F76 2.36, 10 Mo at 2.53 to 3.26", "Mo62": "F70 2.09, F71 2.27, 10 Mo at 2.48 to 3.16", "Mo65": "F68 1.86, O67 2.08, O66 2.08, Mo54 2.53, Mo49 2.53, Mo50 2.79, Mo53 3.02", "F70": "Mo62 2.09, Mo50 2.25, Mo61 2.32"}, "bader_charges_e": {"Mo50": 0.52, "Mo61": 0.34, "Mo62": 0.4, "Mo65": 1.21, "F70": -0.72}, "work_function_eV": 5.09, "d_band_centres_from_the_fermi_level_eV": {"Mo50": -0.43, "Mo61": -0.5, "Mo62": -0.52, "Mo65": -0.34}, "dipole_e_Å": -0.2}, {"state": "the path's start", "is": "a minimum", "energy_eV": 0.0, "lengths_Å": {"Mo65–F70": 3.43, "Mo50–F70": 2.25, "Mo61–F70": 2.33, "Mo62–F70": 2.09}}, {"state": "intermediate 1", "is": "a minimum", "energy_eV": -0.06, "lengths_Å": {"Mo65–F70": 3.42, "Mo50–F70": 2.27, "Mo61–F70": 2.29, "Mo62–F70": 2.09}, "bonded_neighbours_Å": {"Mo50": "F69 2.22, F70 2.27, 11 Mo at 2.63 to 3.26", "Mo61": "F70 2.29, 10 Mo at 2.52 to 3.21", "Mo62": "F70 2.09, F71 2.28, 10 Mo at 2.52 to 3.22", "Mo65": "F68 1.86, O67 2.08, O66 2.09, Mo49 2.53, Mo54 2.53, Mo50 2.80, Mo53 3.02", "F70": "Mo62 2.09, Mo50 2.27, Mo61 2.29"}, "bader_charges_e": {"Mo50": 0.52, "Mo61": 0.24, "Mo62": 0.39, "Mo65": 1.21, "F70": -0.72}, "work_function_eV": 5.14, "dipole_e_Å": -0.23, "other_bonds_since_the_reactants": "Mo61–F76 parted"}, {"state": "the saddle", "is": "a saddle", "energy_eV": 0.57, "lengths_Å": {"Mo65–F70": 3.81, "Mo50–F70": 4.0, "Mo61–F70": 1.94, "Mo62–F70": 3.86}, "angles_deg": {"Mo50–F70–Mo65": 43, "Mo61–F70–Mo65": 86, "Mo62–F70–Mo65": 81}, "imaginary_wavenumber_per_cm": 114, "bonded_neighbours_Å": {"Mo50": "F69 2.26, 11 Mo at 2.64 to 3.17", "Mo61": "F70 1.94, 10 Mo at 2.57 to 3.24", "Mo62": "F71 2.33, 10 Mo at 2.60 to 3.15", "Mo65": "F68 1.86, O67 2.09, O66 2.09, Mo54 2.51, Mo49 2.54, Mo50 2.84, Mo53 3.02", "F70": "Mo61 1.94"}, "bader_charges_e": {"Mo50": 0.33, "Mo61": 0.5, "Mo62": 0.16, "Mo65": 1.21, "F70": -0.67}, "work_function_eV": 5.36, "dipole_e_Å": -0.36, "other_bonds_since_the_reactants": "Mo61–F76 parted"}, {"state": "intermediate 2", "is": "a minimum", "energy_eV": 0.36, "lengths_Å": {"Mo65–F70": 3.87, "Mo50–F70": 4.21, "Mo61–F70": 2.1, "Mo62–F70": 4.25}, "other_bonds_since_the_reactants": "Mo64–F70 formed, and Mo61–F76 parted"}, {"state": "the path's end", "is": "a minimum", "energy_eV": 0.62, "lengths_Å": {"Mo65–F70": 2.52, "Mo50–F70": 3.18, "Mo61–F70": 2.18, "Mo62–F70": 3.88}, "bonded_neighbours_Å": {"Mo50": "F69 2.28, 11 Mo at 2.67 to 3.17", "Mo61": "F70 2.18, F76 2.31, 10 Mo at 2.54 to 3.20", "Mo62": "F71 2.34, 10 Mo at 2.63 to 3.13", "Mo65": "F68 1.86, F70 2.52, O67 2.03, O66 2.06, Mo49 2.53, Mo54 2.54, Mo50 2.89, Mo53 2.98", "F70": "Mo61 2.18, Mo49 2.22, Mo65 2.52"}, "bader_charges_e": {"Mo50": 0.33, "Mo61": 0.44, "Mo62": 0.16, "Mo65": 1.35, "F70": -0.73}, "work_function_eV": 5.21, "dipole_e_Å": -0.27, "other_bonds_since_the_reactants": "Mo49–F70 formed"}, {"state": "the surface after the step", "is": "a minimum", "bonded_neighbours_Å": {"Mo50": "F76 2.10, 10 Mo at 2.53 to 3.15", "Mo61": "F71 2.10, 10 Mo at 2.53 to 3.15", "Mo62": "F76 2.33, F71 2.33, 10 Mo at 2.53 to 3.26"}, "bader_charges_e": {"Mo50": 0.23, "Mo61": 0.23, "Mo62": 0.35}, "work_function_eV": 4.88, "dipole_e_Å": -0.05}, {"state": "the leaving gas", "is": "a molecule of MoO₂F₂", "lengths_Å": {"Mo65–F70": 1.84}, "bonded_neighbours_Å": {"Mo65": "O67 1.68, O66 1.68, F70 1.84, F68 1.84", "F70": "Mo65 1.84"}, "bader_charges_e": {"Mo65": 2.76, "F70": -0.61}, "homo_lumo_gap_eV": {"r²SCAN+rVV10": 4.68}}]}, "structures": {"about": "Positions in Å of the reacting groups and the atoms that hold them, with the vacuum along +z. The minima and saddles are r²SCAN+rVV10's. The slab is periodic in its plane, so two bonded atoms may be printed a cell apart.", "the path's start": "Mo49 3.64 5.12 12.54; Mo50 2.82 7.64 12.75; Mo52 4.63 2.63 12.68; Mo53 6.53 5.01 12.68; Mo54 5.46 7.69 12.54; Mo58 8.14 7.59 12.68; Mo61 1.12 5.06 12.67; Mo62 -0.01 7.74 12.65; Mo65 4.58 6.39 14.52; O66 4.98 4.42 14.00; O67 6.57 6.67 14.00; F68 3.65 7.10 15.97; F70 1.21 6.88 14.11", "the saddle": "Mo49 3.61 5.20 12.50; Mo50 2.78 7.70 12.68; Mo52 4.63 2.65 12.68; Mo53 6.51 5.03 12.69; Mo54 5.48 7.69 12.54; Mo58 8.12 7.63 12.72; Mo61 1.05 5.11 12.72; Mo62 0.10 7.60 12.58; Mo65 4.55 6.44 14.51; O66 4.92 4.45 13.96; O67 6.57 6.65 14.02; F68 3.64 7.21 15.93; F70 1.27 4.48 14.53", "the path's end": "Mo49 3.57 5.10 12.54; Mo50 2.80 7.71 12.66; Mo52 4.64 2.61 12.67; Mo53 6.52 5.06 12.69; Mo54 5.49 7.70 12.56; Mo58 8.12 7.64 12.70; Mo61 1.04 5.14 12.70; Mo62 0.11 7.64 12.58; Mo65 4.55 6.35 14.51; O66 4.93 4.40 13.96; O67 6.51 6.68 14.10; F68 3.82 7.29 15.94; F70 2.38 5.08 14.42"}, "notes_on_the_results": {"doubts": ["At the saddle none of the step's own bonds is clearly forming or breaking: each is either well beyond a bond's length or little changed by the unstable mode, in which F70 moves most. So it's either a very loose saddle or that of another motion on the way, such as a group's turning. Values that rest on it are this path's, and a better path may lie lower."]}, "run_times": ["search for an adatom's site with the learned potential PET-MAD and D3(BJ), 2 runs (77 atoms): 875 to 934 s each on 16 vCPUs (AMD EPYC).", "r²SCAN+rVV10 relaxation, with the learned potential PET-MAD choosing the steps, 10 runs (72 to 77 atoms): 143 to 505 s each on 16 vCPUs (AMD EPYC, AMD EPYC 9755, Intel Xeon).", "r²SCAN+rVV10 single point, with a search for lower electronic states, 15 runs (72 to 77 atoms): 509 to 2,074 s each on 16 vCPUs (AMD EPYC, AMD EPYC 9755, AMD EPYC 9R45, Intel Xeon).", "r²SCAN+rVV10 relaxations of a molecule in the DFT code, from several shapes and spins (5 atoms): 360 s on 8 vCPUs (Intel Xeon).", "starts for a second search with the learned potential PET-MAD and D3(BJ), 2 runs (77 atoms): 125 to 273 s each on 8 vCPUs (AMD EPYC).", "searches for saddles and their ends with a learned potential, and not DFT, 2 runs (77 atoms): 10 to 20 s each on one shared H100.", "single points on a second search's paths with the learned potential PET-MAD and D3(BJ), 2 runs (77 atoms): 66 to 77 s each on 4 vCPUs (AMD EPYC, Intel Xeon).", "search for the step's paths with the learned potential PET-MAD and D3(BJ), 2 runs (77 atoms): 882 to 1,083 s each on 16 vCPUs (AMD EPYC).", "r²SCAN+rVV10 search for saddles and their ends in the DFT code, with the learned potential PET-MAD choosing the steps (77 atoms): 17,337 s on 16 vCPUs (AMD EPYC).", "relaxations with the learned potential PET-MAD and D3(BJ) (72 atoms): 613 s on 8 vCPUs (AMD EPYC).", "r²SCAN+rVV10 relaxation of a molecule in the DFT code, with the learned potential PET-MAD choosing the steps, 2 runs (5 atoms): 36 to 59 s each on 8 vCPUs (AMD EPYC).", "r²SCAN+rVV10 single point of a molecule in the DFT code, with a search for lower electronic states, 2 runs (5 atoms): 53 to 67 s each on 8 vCPUs (AMD EPYC).", "rev-vdW-DF2 single point of a molecule in the DFT code, with a search for lower electronic states (5 atoms): 31 s on 8 vCPUs (AMD EPYC).", "RPBE single point of a molecule in the DFT code, with a search for lower electronic states (5 atoms): 20 s on 8 vCPUs (AMD EPYC).", "rev-vdW-DF2 single point, with a search for lower electronic states, 2 runs (77 atoms): 332 to 350 s each on 16 vCPUs (AMD EPYC).", "RPBE single point, with a search for lower electronic states, 2 runs (77 atoms): 368 to 570 s each on 16 vCPUs (Intel Xeon).", "rev-vdW-DF2 single points on 4 structures in the DFT code, with a search for lower electronic states (77 atoms): 4,000 s on 16 vCPUs (Intel Xeon).", "RPBE single points on 4 structures in the DFT code, with a search for lower electronic states (77 atoms): 1,453 s on 16 vCPUs (AMD EPYC).", "r²SCAN+rVV10 force constants by finite differences in the DFT code, 5 runs (72 to 77 atoms): 506 to 3,263 s each on 16 vCPUs (AMD EPYC, Intel Xeon).", "r²SCAN+rVV10 force constants by finite differences in the DFT code (5 atoms): 161 s on 8 vCPUs (AMD EPYC)."]}